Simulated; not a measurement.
{"formula": "K3NaFe2O8", "space_group": "P-3m1", "property": "magnetocrystalline anisotropy and orbital moments", "method": {"name": "r²SCAN with spin–orbit coupling, in the projected form, by second variation", "program": "dft", "known_error": "Our tests hardly cover such a crystal, and so don't give its error. r²SCAN has no unique form for spins that can tilt. On 60 random magnets with small cells, in the DFT code but with older PAW data and coarser k-meshes, the spin–orbit part in its multicollinear form, which we trust less, differed from the projected form's by a median of 21%, and had the other sign for 6. In the projected form, second variation came within 10% of self-consistent runs for 56 of the 58 of those that had both."}, "notes": ["These values belong to the calculated collinear order, which may well not be the real one, and another order would have others.", "The anisotropy is for 0 K, and includes the dipolar energy. We haven't tested the orbital moments against measurements.", "An element's sites are numbered as they come in the structure.", "The remaining notes are on the crystal's structure and ground state.", "In our tests on oxides, the gap in r²SCAN with a U missed measured ones by 0.5 eV on average, and was about as often too wide as too narrow.", "r²SCAN+U can choose the wrong magnetic order, or give one to a crystal that really has none."], "caution": "Some of these results are doubtful; see the notes after them.", "structure": {"cell": {"a": 5.77, "c": 7.485}, "sites": [["K", "1a", 0, 0, 0], ["K", "2d", "1/3", "2/3", 0.3407], ["Na", "1b", 0, 0, 0.5], ["Fe", "2d", "1/3", "2/3", 0.7776], ["O", "2d", "1/3", "2/3", 0.9933], ["O", "6i", 0.1798, 0.8202, 0.6971]], "relaxed_in": "r²SCAN+U (U = 2.5 eV on Fe)", "starting_structure": "a calculated one from the Materials Project"}, "values": {"anisotropy_constant_MJ_per_m3": -0.04, "anisotropy_energy_meV_per_magnetic_atom": -0.027, "easy_plane_at_right_angles_to": "[0.03 0.06 1]", "direction_is_clear_of_the_known_error": false, "orbital_moments_μB": {"spins along [0.03 0.06 1]": {"Fe": -0.012, "O1": -0.004, "O2": 0.005}, "spins along a": {"Fe": -0.012, "O1": 0.006, "O2": 0.001}}}, "ground_state": {"method": "r²SCAN+U", "program": "dft", "energy_above_hull_meV_per_atom": 88, "magnetic_order": "antiferromagnetic"}, "notes_on_the_results": {"notes": ["In the calculated order, spins are opposed in 2/3 of the Fe–Fe pairs at 4.71 Å and in 2/3 at 5.33 Å. The real crystal's pattern can be another.", "These values may be far off, even in sign, since it is an insulator whose Fe has 2 of one spin's d orbitals, and none of the other's, over 80% full.", "Spin–orbit coupling is added to the collinear state by second variation. In r²SCAN the spin moments within atomic spheres are Fe ±1.26, O1 ±0.12, O2 ±0.11 μB. This calculation leaves out the U, so its moments and gap differ from the ground state's. Without spin–orbit coupling, and on a rough k-mesh, the gap is about 1.8 eV.", "The spins come out lying in the plane at right angles to [0.03 0.06 1]. Along [0.03 0.06 1] they cost 0.0266 meV per magnetic atom more, so K = −0.0395 MJ/m³. K is less than semilocal functionals usually miss by in an insulator, so which direction is easier isn't settled. The order has less symmetry than the crystal, and this is for the domain whose spins are reversed by the shortest step along [110] and kept by that along a.", "In meV per magnetic atom, the energy along a less that along [0.03 0.06 1] is made of −0.0278 from spin–orbit coupling in second variation and +0.0012 from the dipolar fields between the atoms (without a sample's shape). Half the change in each element's spin–orbit energy is K +0.0012, Na +0.0000, Fe −0.0274, O −0.0015. That splits what two elements cause together equally between them, and would add up to the first part if second order were exact.", "Orbital moments are means over a site's atoms, projected on orthogonalised (Löwdin) atomic orbitals, in second variation, and positive where parallel to the atom's spin.", "The dipolar part is summed over the spin density of the run without spin–orbit coupling. It leaves out each atom's field on itself, taking an atom to be all the points that lie nearest to it. With touching spheres as the atoms, it would be −0.0001 meV per magnetic atom, in place of +0.0012.", "In its projected form, r²SCAN sees the spin density only along the direction that is being tested, so a tilt of the spins away from that direction has no exchange field.", "The finest k-mesh has 192 points, with a smearing of 0.05 eV. The directions are compared by their free energies at that smearing. The PAW data and the cutoff, of 594 eV, are the defaults of the DFT code."]}, "run_times": {"this_property": ["r²SCAN single point (28 atoms, 24 k-points, spin-polarised): 8 s on 8 vCPUs (AMD EPYC).", "NumPy and SciPy, dipolar sum over the spin density: 7 s on 8 vCPUs (AMD EPYC).", "r²SCAN single point with force-theorem magnetic anisotropy, continued from the converged state, 2 runs (28 atoms, 24 k-points, spin-polarised): 40 s and 2.1 min (192-point k-mesh for the non-self-consistent bands) on 8 vCPUs (AMD EPYC).", "Together these used 24 vCPU-minutes."]}}